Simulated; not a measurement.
{"formula": "TiSi", "space_group": "Pnma", "property": "Raman spectrum", "method": {"name": "harmonic modes at Γ, from force constants by perturbation theory in r²SCAN", "program": "The DFT code, with our own scripts for the modes and their symmetries", "known_error": "In our tests on 8 metals, half of 23 measured Raman lines were met within 2.1%, but three were 13 to 15% off."}, "notes": ["The lines' areas aren't calculated.", "The k-points can move a metal's low modes far: in our tests a denser mesh raised one by half in one metal, and made a large imaginary one real in another."], "caution": "Some of these results are doubtful; see the notes after them.", "values": {"lines_allowed_by_symmetry": 12, "strongest_line_cm-1": null, "strongest_line_percent_of_area": null, "strongest_line_efficiency_1e-9_per_cm_per_sr": null, "total_efficiency_1e-9_per_cm_per_sr": null, "lines": [{"frequency_cm-1": 190, "symmetry": "Ag", "kinetic_energy_and_motion": "Ti 74%, Si 26%"}, {"frequency_cm-1": 258, "symmetry": "Ag", "kinetic_energy_and_motion": "Ti 76%, Si 24%"}, {"frequency_cm-1": 273, "symmetry": "B2g", "kinetic_energy_and_motion": "Ti 91%"}, {"frequency_cm-1": 347, "symmetry": "B2g", "kinetic_energy_and_motion": "Si 92%"}, {"frequency_cm-1": 353, "symmetry": "Ag", "kinetic_energy_and_motion": "Si 56%, Ti 44%"}, {"frequency_cm-1": 419, "symmetry": "Ag", "kinetic_energy_and_motion": "Si 93%; stretches Si–Si"}, {"frequency_cm-1": 423, "symmetry": "B2g", "kinetic_energy_and_motion": "Si 86%; stretches Si–Si"}, {"frequency_cm-1": 444, "symmetry": "B3g", "kinetic_energy_and_motion": "Si 100%; stretches Si–Si"}, {"frequency_cm-1": 465, "symmetry": "B1g", "kinetic_energy_and_motion": "Si 87%; stretches Si–Si"}], "other_lines_cm-1": [199, 218, 248], "optical_modes_by_where_symmetry_allows_them": {"Raman": "4Ag + 2B1g + 4B2g + 2B3g", "infrared": "3B1u + B2u + 3B3u", "neither Raman nor infrared": "2Au"}}, "structure": {"cell": {"a": 6.513, "b": 3.628, "c": 4.99}, "sites": [["Ti", "4c", 0.1759, 0.25, 0.1282], ["Si", "4c", 0.044, 0.25, 0.6449]], "relaxed_in": "r²SCAN", "starting_structure": "a calculated one from the Materials Project"}, "ground_state": {"method": "r²SCAN", "program": "dft", "energy_above_hull_meV_per_atom": 0, "magnetic_order": "none"}, "notes_on_the_results": {"notes": ["Of the 12 lines, 9 are described in full.", "In r²SCAN the crystal has no gap, so any laser would be in resonance.", "A separate calculation of its harmonic spectrum, by frozen waves, found no imaginary mode at its own wavevectors."]}, "run_times": {"this_property": ["r²SCAN DFPT Γ-point phonons with their ground state (8 atoms, 700 k-points): 2.4 min on 16 vCPUs (AMD EPYC)."]}}